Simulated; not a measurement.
{"step": "CHCHCHCHCH* + O* → CHCHCCHCH* + OH*", "face": "Ir(100)", "about": "Part of a network of reactions for the thermal atomic layer deposition of Ir on itself. The slab was cut from the crystal at rev-vdW-DF2's lattice (a = 3.859 Å), and is 7.7 Å thick, with its lowest 60% of atoms held. In rev-vdW-DF2 its surface energy is 22% above that of the lowest face that was tried, (111). In rev-vdW-DF2's tests of this slab with Cl, CO and an adatom, a finer k-mesh than the energies' moved an energy of adsorption by up to 0.009 eV (0.5%), a wider cell (where the site was the same) by 0.02 eV (0.9%), and more held layers by 0.06 eV (3.3%), where the percentages are of those energies' mean size. This face is as it was cut. A real clean Ir(100) takes on a denser, nearly hexagonal top layer, which many adsorbates undo, and which wasn't calculated.", "method": "Plane-wave PAW DFT in our DFT code. rev-vdW-DF2 made the structures and vibrations, from starts that learned potentials proposed, and r²SCAN+rVV10, optB88-vdW and RPBE are single points on those structures. optB88-vdW is close kin to rev-vdW-DF2, so their agreement shows little, and RPBE has no dispersion, so it binds large fragments too weakly. A star marks what is adsorbed. Each fragment is alone in its cell on a clean face, where a film that grows is crowded and rough. Energies are electronic, with no zero-point energy unless they say so. The slab is Ir80, with its lowest 48 atoms held, in a cell of 1.19 nm² by 25 Å, with a dipole correction. Its k-mesh is 2×2 shifted for structures and 3×3 shifted for energies, which are extrapolated from a Gaussian smearing of 0.2 eV. Each energy had a search for lower electronic states. rev-vdW-DF2's also tested for a magnet, and the other methods have spin only where it found one. Wavenumbers are with the slab held still, so by the reduced mass the stretch of a bond to one of its atoms is too low, by up to about half where that atom is much the lighter. Reactants and products are each at their lowest found, and apart, from runs that aren't among those timed here. Atoms count as bonded within 1.22 times the sum of their covalent radii plus 0.1 Å, and hollows of different stacking aren't told apart.", "search": "The learned potential PET-MAD began 18 scans and 40 guesses with the bonds half made, and refined the lowest, which it also tried at 24 other places. Another learned potential climbed from 32 copies of the lowest tops. DFT tried 3 of the lowest paths, and a lower one may exist. Moves between sites and conformers are taken to be faster than the step. One calculator jumped between all these structures, which is the likely cause of any warning on its trajectory's energy.", "known_errors": ["Against 15 barriers of small molecules on Ru, Rh, Ir and NiAl, derived from measurements (three are those of functionals that match molecular beams, one of them RPBE), the mean absolute error was 0.41 eV (46% of the mean size) in rev-vdW-DF2, 0.50 (55%) in r²SCAN+rVV10, 0.35 (39%) in optB88-vdW and 0.16 (18%) in RPBE. On average rev-vdW-DF2 put the 7 from the gas 0.56 eV (77%) too low, the 5 splittings on the surface 0.29 eV (31%) too low and the 3 recombinations 0.28 eV (22%) too high. In rev-vdW-DF2, 29 differences between them of over 0.2 eV (0.87 on average) were 58% off, and 86% had the right sign. So rev-vdW-DF2 missed our pass mark (0.2 eV and 25%, with differences under 50% off and 85% right in sign). RPBE met it. Trends between faces are barely tested. No measured case had a halogen, a precursor or a large ligand, or was on Mo or a silicide.", "A random 162 steps were searched again on PET-MAD alone, about three times as hard and from another seed. In rev-vdW-DF2 its top was over 0.1 eV lower (about 14% of a typical barrier) in 24, and that much higher in 11. Only 10 of the lower ones were converged saddles that lead to the products, and those were at most 0.5 eV lower.", "As a test of the program alone, VASP made r²SCAN+rVV10 single points on the same structures for 1099 steps of smaller fragments without spin. Its barriers differed from our DFT code's by a mean 0.004 eV (0.6% of their mean size), and by at most 0.03."], "outcome": "The top is a saddle that was converged on DFT's forces, with a negative curvature along its mode. DFT relaxations from its two sides gave the structures before and after it. Those could stop at 0.05 eV/Å, so either may be a shelf and no true minimum.", "top_above_the_reactants_eV": {"rev-vdW-DF2": 1.42, "r²SCAN+rVV10": 1.35, "optB88-vdW": 1.53, "RPBE": 1.56, "range": "0.21 eV, 14% of their mean size (0.18 eV without RPBE)"}, "reaction_energy_eV": {"rev-vdW-DF2": -0.88, "r²SCAN+rVV10": -1.07, "optB88-vdW": -0.84, "RPBE": -0.84, "range": "0.23 eV, 25% of their mean size (0.23 eV without RPBE)", "signs": "agree"}, "rates": {"about": "By transition-state theory, at kT/h over the highest in free energy of the top and the two sides, with no tunnelling, diffusion or count of equivalent paths. Where two fragments meet, a constant is per site, and is to be multiplied by both coverages. The adsorbate's atoms vibrate harmonically on a rigid slab, with imaginary modes and those under 50 cm⁻¹ raised to that, which understates the entropy of what is loosely bound.", "°C": [200, 300, 400], "forward": {"rev-vdW-DF2_zero_point_change_to_the_top_eV": -0.13, "rev-vdW-DF2_prefactor_over_the_top_at_300_°C_per_s": "5.7e+12", "log10_rate_constant_per_s": {"rev-vdW-DF2": [-1.1, 1.4, 3.1], "r²SCAN+rVV10": [-0.3, 2.0, 3.6], "optB88-vdW": [-2.2, 0.4, 2.3], "RPBE": [-2.5, 0.2, 2.1], "range": [2.2, 1.8, 1.5], "range_without_RPBE": [1.9, 1.6, 1.3]}}, "backward": {"rev-vdW-DF2_zero_point_change_to_the_top_eV": -0.15, "rev-vdW-DF2_prefactor_over_the_top_at_300_°C_per_s": "3.7e+12", "log10_rate_constant_per_s": {"rev-vdW-DF2": [-10.3, -6.3, -3.5], "r²SCAN+rVV10": [-11.6, -7.4, -4.4], "optB88-vdW": [-11.0, -6.9, -4.0], "RPBE": [-11.4, -7.2, -4.2], "range": [1.3, 1.1, 0.9], "range_without_RPBE": [1.3, 1.1, 0.9]}}}, "in_rev-vdW-DF2": {"apart": {"CHCHCHCHCH*": "C to 2 Ir (×2); C to 1 Ir (×3)", "O*": "O to 2 Ir", "CHCHCCHCH*": "C to 2 Ir (×3); C to 1 Ir", "OH*": "O to 2 Ir"}, "along_the_path": {"before": {"eV_against_the_top_on_the_structures_mesh": -0.83, "parting_C5–H6_Å": 1.1, "forming_H6–O11_Å": 2.8, "bonded": "C to 2 Ir (×2); C to 1 Ir (×3); O to 2 Ir"}, "top": {"eV_against_the_top_on_the_structures_mesh": 0.0, "parting_C5–H6_Å": 1.32, "forming_H6–O11_Å": 1.35, "bonded": "C to 2 Ir (×3); C to 1 Ir (×2); O to 2 Ir"}, "after": {"eV_against_the_top_on_the_structures_mesh": -1.15, "parting_C5–H6_Å": 2.69, "forming_H6–O11_Å": 0.98, "bonded": "C to 2 Ir (×3); C to 1 Ir (×2); O to 2 Ir"}}, "at_the_top": {"bonds_to_the_slab_Å": {"C1–Ir(s)": [2.08, 2.1], "C3–Ir(s)": [2.38], "C5–Ir(s)": [2.14, 2.23], "C7–Ir(s)": [2.12], "C9–Ir(s)": [2.05, 2.19], "O11–Ir(s)": [1.96, 2.07]}, "own_bonds_Å": {"C1–C3": 1.46, "C3–C5": 1.47, "C5–H6": 1.32, "C5–C7": 1.46, "C7–C9": 1.43}, "bader_charge_e": -1.14, "bader_charges_e": {"C1": -0.26, "C3": -0.08, "C5": -0.36, "C7": -0.06, "C9": -0.22, "O11": -0.83}, "work_function_eV": {"clean": 5.81, "with_it": 5.0}, "d_band_centre_of_the_bonded_atoms_when_clean_eV": -2.02, "largest_move_of_a_slab_atom_Å": 0.29, "wavenumbers_cm-1": "1432i 183 228 283 322 358 378 414 431 466 477 556 570 587 665 761 771 855 870 926 1013 1063 1107 1125 1174 1191 1275 1298 1434 2961 3004 3037 3040", "structure_Å": "C1 0.00 0.00 1.62; H2 -0.05 0.79 2.39; C3 -0.66 -1.26 1.96; H4 -1.44 -1.23 2.73; C5 -0.01 -2.55 1.70; H6 -0.38 -3.82 1.75; C7 1.35 -2.80 2.17; H8 1.77 -2.13 2.93; C9 2.13 -3.87 1.63; H10 3.13 -3.97 2.08; O11 -0.17 -5.14 1.53; Ir(s) -1.39 0.25 0.07; Ir(s) 1.38 0.24 0.09; Ir(s) -1.41 -2.52 0.08; Ir(s) 1.54 -2.43 0.09; Ir(s) 1.47 -5.26 0.28; Ir(s) -1.45 -5.28 0.05"}}, "run_times": ["a search for a fragment's poses with the learned potential PET-MAD (90 atoms): 1,007 s on 16 vCPUs (Intel Xeon).", "a search for a step's saddles with the learned potential PET-MAD (91 atoms): 1,616 s on 16 vCPUs (AMD EPYC).", "rev-vdW-DF2 search for a saddle and its ends in our DFT code, with the learned potential PET-MAD choosing the steps (91 atoms): 1,418 s on 16 vCPUs (AMD EPYC).", "rev-vdW-DF2 relaxation of a slab in our DFT code (80 atoms): 58 s on 16 vCPUs (Intel Xeon).", "rev-vdW-DF2 single point on a slab in our DFT code, with a search for lower electronic states, 3 runs (80 to 91 atoms): 29 to 641 s each on 16 vCPUs (AMD EPYC).", "r²SCAN+rVV10 single point on a slab in our DFT code, with a search for lower electronic states, 2 runs (80 to 91 atoms): 193 to 345 s each on 16 vCPUs (AMD EPYC, Intel Xeon).", "optB88-vdW single point on a slab in our DFT code, with a search for lower electronic states, 2 runs (80 to 91 atoms): 49 to 249 s each on 16 vCPUs (AMD EPYC, Intel Xeon).", "RPBE single point on a slab in our DFT code, with a search for lower electronic states, 2 runs (80 to 91 atoms): 56 to 125 s each on 16 vCPUs (AMD EPYC, Intel Xeon).", "searches for saddles and their ends with a learned potential, and not DFT (91 atoms): 7 s on one shared H100.", "rev-vdW-DF2 force constants of an adsorbate by finite differences in our DFT code, 2 runs (91 atoms): 587 to 1,046 s each on 16 vCPUs (AMD EPYC, Intel Xeon)."]}